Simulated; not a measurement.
{"material": "amorphous Sn₀.₇La₀.₃O₁.₈₅ on 4H-SiC", "family": "amorphous insulators on GaN and silicon carbide", "design": {"channel": "4H-SiC", "host": "Sn", "guest": "La", "share": 0.3, "nitrogen": 0}, "what": "one periodic stack of amorphous Sn₀.₇La₀.₃O₁.₈₅ and 4H-SiC(0001), with two interfaces", "formula": "La10Sn24C120H24O75Si120", "method": "Quenched from the melt with the learned potential PET-MAD, and partly relaxed in r²SCAN with the channel's inner planes held. The barriers use this stack's line-up, HSE06 edges for the channel, and dielectric-dependent PBE0 edges for the vibrating glass. The channel is two mirrored halves, whose backs are capped with hydrogen and face each other across a gap.", "check_against_measurements": {"summary": "Barriers for holes were compared with 18 photoemission values from three groups, mostly of simple oxides on GaN. A change of insulator within one group's values was 0.63 eV off, against 1.03 eV for predicting no change, but among the metal oxides alone it was hardly better than predicting no change. Barriers for electrons failed the same check (1.6 eV off, no better than no change), and oxynitrides, the interface's own dipole and the other properties are unchecked.", "properties": {"barrier for holes": {"bar": "missed, with an error in a change of 0.63 eV, where 0.5 was allowed and predicting no change gives 1.03", "least_change_taken_as_resolved": "0.65 eV"}}, "failed": {"barrier for electrons": "an error in a change of 1.63 eV, against a bar of 0.50 and 1.60 for predicting no change"}}, "known_limit": "Against 12 measured cases on GaN and SiC, ten of this method's conduction edges were within about 0.8 eV, as often high as low. MgO's was about 3 eV too low, and that of an oxide of Al and Ti 1.5 eV too high. So a change in the barrier for electrons between insulators was no better than predicting none.", "caveats": ["By our own rule, a cell is partly crystallised if its cations' strongest Bragg peak is over half a perfect crystal's. Glassy ones have 0.15 to 0.4 of it, and some lie between.", "The hybrid's gaps of these glasses can miss those of real films by about 2 eV either way. Silica's is 9.9 eV against a measured 8.9 (Afanas'ev and Stesmans, 2000), and MgO's barriers on GaN are 2.3 eV for holes and 0.1 for electrons, against a measured 1.2 and 2.8 (Supardan and colleagues, 2019)."], "quench_ps": 13.8, "partly_crystallised": false, "strongest_bragg_peak_of_the_cations": 0.266, "barriers_ev": {"electrons": -0.947, "holes": 1.654}, "r2scan_gap_at_one_k_point_ev": 1.751, "largest_force_left_ev_angstrom": 0.096, "structure_from_learned_potential": {"lattice_angstrom": [[9.228, 5.328, 0.0], [-9.228, 5.328, 0.0], [0.0, 0.0, 44.878]], "sites_fractional": [["Si", 0.002, 0.4996, 0.6101], ["Si", 0.165, 0.8321, 0.6107], ["Si", 0.9968, 0.0007, 0.6121], ["Si", 0.1694, 0.333, 0.6119], ["Si", 0.3306, 0.6624, 0.6116], ["Si", 0.3397, 0.1695, 0.6112], ["Si", 0.5038, 0.5005, 0.6107], ["Si", 0.6636, 0.8313, 0.6099], ["Si", 0.5024, 0.0038, 0.6099], ["Si", 0.6706, 0.3347, 0.6097], ["Si", 0.8326, 0.6681, 0.6102], ["Si", 0.8317, 0.163, 0.6097], ["C", 0.167, 0.6664, 0.5966], ["C", 0.3326, 0.9994, 0.597], ["C", 0.1684, 0.1663, 0.598], ["C", 0.3346, 0.499, 0.5972], ["C", 0.4967, 0.8322, 0.5972], ["C", 0.503, 0.3344, 0.5962], ["C", 0.6678, 0.6672, 0.5961], ["C", 0.8315, 0.9974, 0.5962], ["C", 0.6681, 0.1676, 0.5955], ["C", 0.8368, 0.503, 0.5968], ["C", 0.9994, 0.8345, 0.5971], ["C", 0.0016, 0.3326, 0.5973], ["Si", 0.1669, 0.6667, 0.5546], ["Si", 0.3329, 0.9998, 0.5548], ["Si", 0.167, 0.1667, 0.5553], ["Si", 0.3333, 0.4997, 0.555], ["Si", 0.499, 0.8329, 0.5548], ["Si", 0.5001, 0.3333, 0.5545], ["Si", 0.667, 0.6668, 0.5543], ["Si", 0.8331, 0.9993, 0.5545], ["Si", 0.6667, 0.1666, 0.5541], ["Si", 0.8341, 0.5007, 0.5545], ["Si", 0.9997, 0.8337, 0.5549], ["Si", 0.0006, 0.3333, 0.5548], ["C", 0.1667, 0.5, 0.5406], ["C", 0.3333, 0.8333, 0.5406], ["C", 0.1667, 1.0, 0.5406], ["C", 0.3333, 0.3333, 0.5406], ["C", 0.5, 0.6667, 0.5406], ["C", 0.5, 0.1667, 0.5406], ["C", 0.6667, 0.5, 0.5406], ["C", 0.8333, 0.8333, 0.5406], ["C", 0.6667, 1.0, 0.5406], ["C", 0.8333, 0.3333, 0.5406], ["C", 0.0, 0.6667, 0.5406], ["C", 0.0, 0.1667, 0.5406], ["Si", 0.1667, 0.5, 0.4984], ["Si", 0.3333, 0.8333, 0.4984], ["Si", 0.1667, 1.0, 0.4984], ["Si", 0.3333, 0.3333, 0.4984], ["Si", 0.5, 0.6667, 0.4984], ["Si", 0.5, 0.1667, 0.4984], ["Si", 0.6667, 0.5, 0.4984], ["Si", 0.8333, 0.8333, 0.4984], ["Si", 0.6667, 1.0, 0.4984], ["Si", 0.8333, 0.3333, 0.4984], ["Si", 0.0, 0.6667, 0.4984], ["Si", 0.0, 0.1667, 0.4984], ["C", 0.1667, 0.6667, 0.4844], ["C", 0.3333, 0.0, 0.4844], ["C", 0.1667, 0.1667, 0.4844], ["C", 0.3333, 0.5, 0.4844], ["C", 0.5, 0.8333, 0.4844], ["C", 0.5, 0.3333, 0.4844], ["C", 0.6667, 0.6667, 0.4844], ["C", 0.8333, 0.0, 0.4844], ["C", 0.6667, 0.1667, 0.4844], ["C", 0.8333, 0.5, 0.4844], ["C", 0.0, 0.8333, 0.4844], ["C", 0.0, 0.3333, 0.4844], ["Si", 0.1667, 0.6667, 0.4423], ["Si", 0.3333, 0.0, 0.4423], ["Si", 0.1667, 0.1667, 0.4423], ["Si", 0.3333, 0.5, 0.4423], ["Si", 0.5, 0.8333, 0.4423], ["Si", 0.5, 0.3333, 0.4423], ["Si", 0.6667, 0.6667, 0.4423], ["Si", 0.8333, 0.0, 0.4423], ["Si", 0.6667, 0.1667, 0.4423], ["Si", 0.8333, 0.5, 0.4423], ["Si", 0.0, 0.8333, 0.4423], ["Si", 0.0, 0.3333, 0.4423], ["C", 1.0, 0.5, 0.4284], ["C", 0.1667, 0.8333, 0.4284], ["C", 0.0, 0.0, 0.4284], ["C", 0.1667, 0.3333, 0.4284], ["C", 0.3333, 0.6667, 0.4284], ["C", 0.3333, 0.1667, 0.4284], ["C", 0.5, 0.5, 0.4284], ["C", 0.6667, 0.8333, 0.4284], ["C", 0.5, 1.0, 0.4284], ["C", 0.6667, 0.3333, 0.4284], ["C", 0.8333, 0.6667, 0.4284], ["C", 0.8333, 0.1667, 0.4284], ["Si", 1.0, 0.5, 0.3862], ["Si", 0.1667, 0.8333, 0.3862], ["Si", 0.0, 0.0, 0.3862], ["Si", 0.1667, 0.3333, 0.3862], ["Si", 0.3333, 0.6667, 0.3862], ["Si", 0.3333, 0.1667, 0.3862], ["Si", 0.5, 0.5, 0.3862], ["Si", 0.6667, 0.8333, 0.3862], ["Si", 0.5, 1.0, 0.3862], ["Si", 0.6667, 0.3333, 0.3862], ["Si", 0.8333, 0.6667, 0.3862], ["Si", 0.8333, 0.1667, 0.3862], ["C", 0.1667, 0.6667, 0.3722], ["C", 0.3333, 0.0, 0.3722], ["C", 0.1667, 0.1667, 0.3722], ["C", 0.3333, 0.5, 0.3722], ["C", 0.5, 0.8333, 0.3722], ["C", 0.5, 0.3333, 0.3722], ["C", 0.6667, 0.6667, 0.3722], ["C", 0.8333, 0.0, 0.3722], ["C", 0.6667, 0.1667, 0.3722], ["C", 0.8333, 0.5, 0.3722], ["C", 0.0, 0.8333, 0.3722], ["C", 0.0, 0.3333, 0.3722], ["H", 0.1667, 0.6667, 0.3483], ["H", 0.3333, 0.0, 0.3483], ["H", 0.1667, 0.1667, 0.3483], ["H", 0.3333, 0.5, 0.3483], ["H", 0.5, 0.8333, 0.3483], ["H", 0.5, 0.3333, 0.3483], ["H", 0.6667, 0.6667, 0.3483], ["H", 0.8333, 0.0, 0.3483], ["H", 0.6667, 0.1667, 0.3483], ["H", 0.8333, 0.5, 0.3483], ["H", 0.0, 0.8333, 0.3483], ["H", 0.0, 0.3333, 0.3483], ["Si", 0.9999, 0.5024, 0.0013], ["Si", 0.1651, 0.8352, 0.0007], ["Si", 0.0002, 0.0045, 1.0], ["Si", 0.1691, 0.3399, 0.9987], ["Si", 0.3327, 0.6716, 0.0017], ["Si", 0.3282, 0.1659, 0.9984], ["Si", 0.4989, 0.5015, 0.0003], ["Si", 0.6666, 0.836, 0.9983], ["Si", 0.496, 0.9974, 0.9988], ["Si", 0.6667, 0.332, 0.9999], ["Si", 0.829, 0.6643, 0.0002], ["Si", 0.832, 0.1686, 0.0001], ["C", 0.1646, 0.6688, 0.0147], ["C", 0.3315, 0.0013, 0.0136], ["C", 0.1665, 0.1713, 0.0137], ["C", 0.3342, 0.5035, 0.0141], ["C", 0.5004, 0.8355, 0.0142], ["C", 0.499, 0.3331, 0.0126], ["C", 0.6651, 0.6675, 0.0136], ["C", 0.833, 0.0026, 0.0137], ["C", 0.6638, 0.1654, 0.0134], ["C", 0.8317, 0.4991, 0.0145], ["C", 0.997, 0.8337, 0.0135], ["C", 0.0001, 0.3354, 0.0135], ["Si", 0.1663, 0.6672, 0.0566], ["Si", 0.3331, 0.0003, 0.0558], ["Si", 0.1667, 0.1677, 0.0557], ["Si", 0.3337, 0.5005, 0.0562], ["Si", 0.5006, 0.834, 0.056], ["Si", 0.4997, 0.333, 0.0556], ["Si", 0.6663, 0.667, 0.0559], ["Si", 0.8332, 0.0005, 0.0558], ["Si", 0.6659, 0.1661, 0.0558], ["Si", 0.8329, 0.4997, 0.0564], ["Si", 0.9994, 0.8334, 0.0559], ["Si", 0.0002, 0.3333, 0.0559], ["C", 0.1667, 0.5, 0.07], ["C", 0.3333, 0.8333, 0.07], ["C", 0.1667, 1.0, 0.07], ["C", 0.3333, 0.3333, 0.07], ["C", 0.5, 0.6667, 0.07], ["C", 0.5, 0.1667, 0.07], ["C", 0.6667, 0.5, 0.07], ["C", 0.8333, 0.8333, 0.07], ["C", 0.6667, 1.0, 0.07], ["C", 0.8333, 0.3333, 0.07], ["C", 0.0, 0.6667, 0.07], ["C", 0.0, 0.1667, 0.07], ["Si", 0.1667, 0.5, 0.1122], ["Si", 0.3333, 0.8333, 0.1122], ["Si", 0.1667, 1.0, 0.1122], ["Si", 0.3333, 0.3333, 0.1122], ["Si", 0.5, 0.6667, 0.1122], ["Si", 0.5, 0.1667, 0.1122], ["Si", 0.6667, 0.5, 0.1122], ["Si", 0.8333, 0.8333, 0.1122], ["Si", 0.6667, 1.0, 0.1122], ["Si", 0.8333, 0.3333, 0.1122], ["Si", 0.0, 0.6667, 0.1122], ["Si", 0.0, 0.1667, 0.1122], ["C", 0.1667, 0.6667, 0.1263], ["C", 0.3333, 0.0, 0.1263], ["C", 0.1667, 0.1667, 0.1263], ["C", 0.3333, 0.5, 0.1263], ["C", 0.5, 0.8333, 0.1263], ["C", 0.5, 0.3333, 0.1263], ["C", 0.6667, 0.6667, 0.1263], ["C", 0.8333, 0.0, 0.1263], ["C", 0.6667, 0.1667, 0.1263], ["C", 0.8333, 0.5, 0.1263], ["C", 0.0, 0.8333, 0.1263], ["C", 0.0, 0.3333, 0.1263], ["Si", 0.1667, 0.6667, 0.1683], ["Si", 0.3333, 0.0, 0.1683], ["Si", 0.1667, 0.1667, 0.1683], ["Si", 0.3333, 0.5, 0.1683], ["Si", 0.5, 0.8333, 0.1683], ["Si", 0.5, 0.3333, 0.1683], ["Si", 0.6667, 0.6667, 0.1683], ["Si", 0.8333, 0.0, 0.1683], ["Si", 0.6667, 0.1667, 0.1683], ["Si", 0.8333, 0.5, 0.1683], ["Si", 0.0, 0.8333, 0.1683], ["Si", 0.0, 0.3333, 0.1683], ["C", 1.0, 0.5, 0.1822], ["C", 0.1667, 0.8333, 0.1822], ["C", 0.0, 0.0, 0.1822], ["C", 0.1667, 0.3333, 0.1822], ["C", 0.3333, 0.6667, 0.1822], ["C", 0.3333, 0.1667, 0.1822], ["C", 0.5, 0.5, 0.1822], ["C", 0.6667, 0.8333, 0.1822], ["C", 0.5, 1.0, 0.1822], ["C", 0.6667, 0.3333, 0.1822], ["C", 0.8333, 0.6667, 0.1822], ["C", 0.8333, 0.1667, 0.1822], ["Si", 1.0, 0.5, 0.2244], ["Si", 0.1667, 0.8333, 0.2244], ["Si", 0.0, 0.0, 0.2244], ["Si", 0.1667, 0.3333, 0.2244], ["Si", 0.3333, 0.6667, 0.2244], ["Si", 0.3333, 0.1667, 0.2244], ["Si", 0.5, 0.5, 0.2244], ["Si", 0.6667, 0.8333, 0.2244], ["Si", 0.5, 1.0, 0.2244], ["Si", 0.6667, 0.3333, 0.2244], ["Si", 0.8333, 0.6667, 0.2244], ["Si", 0.8333, 0.1667, 0.2244], ["C", 0.1667, 0.6667, 0.2385], ["C", 0.3333, 0.0, 0.2385], ["C", 0.1667, 0.1667, 0.2385], ["C", 0.3333, 0.5, 0.2385], ["C", 0.5, 0.8333, 0.2385], ["C", 0.5, 0.3333, 0.2385], ["C", 0.6667, 0.6667, 0.2385], ["C", 0.8333, 0.0, 0.2385], ["C", 0.6667, 0.1667, 0.2385], ["C", 0.8333, 0.5, 0.2385], ["C", 0.0, 0.8333, 0.2385], ["C", 0.0, 0.3333, 0.2385], ["H", 0.1667, 0.6667, 0.2623], ["H", 0.3333, 0.0, 0.2623], ["H", 0.1667, 0.1667, 0.2623], ["H", 0.3333, 0.5, 0.2623], ["H", 0.5, 0.8333, 0.2623], ["H", 0.5, 0.3333, 0.2623], ["H", 0.6667, 0.6667, 0.2623], ["H", 0.8333, 0.0, 0.2623], ["H", 0.6667, 0.1667, 0.2623], ["H", 0.8333, 0.5, 0.2623], ["H", 0.0, 0.8333, 0.2623], ["H", 0.0, 0.3333, 0.2623], ["O", 0.885, 0.3339, 0.8093], ["O", 0.9805, 0.0529, 0.7112], ["Sn", 0.1685, 0.4729, 0.6776], ["O", 0.9784, 0.8383, 0.9179], ["Sn", 0.0995, 0.4633, 0.8039], ["O", 0.7439, 0.8955, 0.8797], ["O", 0.4903, 0.9914, 0.9628], ["O", 0.1362, 0.468, 0.8511], ["O", 0.3168, 0.6498, 0.6482], ["O", 0.0957, 0.8368, 0.8544], ["O", 0.1471, 0.6747, 0.9096], ["Sn", 0.7157, 0.5174, 0.7488], ["O", 0.2667, 0.1818, 0.7336], ["O", 0.9933, 0.1536, 0.8425], ["Sn", 0.9991, 0.6817, 0.937], ["O", 0.5065, 0.3131, 0.9042], ["O", 0.8274, 0.6668, 0.6483], ["Sn", 0.6366, 0.4618, 0.9343], ["O", 0.6472, 0.8194, 0.6463], ["Sn", 0.7529, 0.4027, 0.8287], ["O", 0.0057, 0.0126, 0.9637], ["O", 0.2025, 0.8523, 0.759], ["La", 0.5979, 0.6377, 0.8094], ["O", 0.1717, 0.3487, 0.781], ["O", 0.4557, 0.5935, 0.6974], ["O", 0.361, 0.1743, 0.6475], ["Sn", 0.8428, 0.0934, 0.6846], ["O", 0.4868, 0.6275, 0.8559], ["O", 0.8887, 0.52, 0.7098], ["Sn", 0.3616, 0.8138, 0.8147], ["O", 0.8325, 0.8217, 0.8218], ["La", 0.4294, 0.061, 0.7523], ["Sn", 0.4031, 0.3844, 0.7158], ["La", 0.3958, 0.6471, 0.7477], ["O", 0.3425, 0.6319, 0.797], ["O", 0.0005, 0.5098, 0.9638], ["O", 0.1621, 0.833, 0.9636], ["Sn", 0.5343, 0.8203, 0.8732], ["O", 0.3061, 0.2777, 0.857], ["Sn", 0.1212, 0.2806, 0.8743], ["O", 0.4562, 0.8736, 0.737], ["Sn", 0.474, 0.4521, 0.877], ["O", 0.3913, 0.0405, 0.6986], ["O", 0.9329, 0.2607, 0.9042], ["Sn", 0.0639, 0.6844, 0.7365], ["O", 0.3228, 0.6761, 0.9652], ["O", 0.3495, 0.9894, 0.8067], ["O", 0.833, 0.1782, 0.9632], ["La", 0.1699, 0.0348, 0.6827], ["O", 0.0112, 0.5055, 0.6476], ["O", 0.6572, 0.7877, 0.7645], ["O", 0.882, 0.1784, 0.7519], ["Sn", 0.3793, 0.871, 0.928], ["Sn", 0.8264, 0.8623, 0.7375], ["La", 0.0596, 0.8635, 0.8035], ["O", 0.4938, 0.4981, 0.9626], ["O", 0.9016, 0.547, 0.8566], ["Sn", 0.8712, 0.3419, 0.9356], ["O", 0.1869, 0.6463, 0.7007], ["O", 0.9808, 0.0042, 0.7693], ["O", 0.7082, 0.8875, 0.7], ["Sn", 0.1149, 0.6536, 0.8631], ["O", 0.9888, 0.0033, 0.6482], ["O", 0.8225, 0.1546, 0.6453], ["Sn", 0.8585, 0.3277, 0.7302], ["O", 0.8348, 0.4941, 0.917], ["Sn", 0.0856, 0.2028, 0.7481], ["O", 0.4347, 0.7217, 0.9144], ["Sn", 0.6461, 0.6699, 0.6742], ["O", 0.6383, 0.4982, 0.8478], ["O", 0.5193, 0.5069, 0.6465], ["O", 0.9739, 0.3116, 0.6949], ["O", 0.7232, 0.5082, 0.794], ["La", 0.8227, 0.0614, 0.8112], ["O", 0.3335, 0.798, 0.8592], ["O", 0.0467, 0.8044, 0.7024], ["O", 0.1817, 0.3652, 0.9626], ["La", 0.401, 0.0985, 0.8647], ["O", 0.6734, 0.8425, 0.9629], ["La", 0.8245, 0.9962, 0.9254], ["O", 0.5723, 0.8857, 0.8265], ["O", 0.3178, 0.1627, 0.9624], ["O", 0.538, 0.9873, 0.8968], ["O", 0.8202, 0.6434, 0.9636], ["O", 0.5563, 0.3627, 0.6982], ["Sn", 0.1604, 0.0357, 0.9331], ["O", 0.7421, 0.6669, 0.7123], ["O", 0.6928, 0.1558, 0.6999], ["O", 0.1723, 0.3327, 0.6488], ["Sn", 0.9848, 0.6507, 0.6718], ["O", 0.9011, 0.7148, 0.7567], ["O", 0.5098, 0.4833, 0.7533], ["Sn", 0.3434, 0.5351, 0.9392], ["O", 0.5112, 0.0189, 0.6462], ["O", 0.2919, 0.9857, 0.9117], ["La", 0.8442, 0.7428, 0.8706], ["O", 0.6274, 0.6033, 0.9072], ["O", 0.0799, 0.1164, 0.9041], ["La", 0.4499, 0.8509, 0.6854], ["O", 0.1514, 0.8231, 0.6475], ["O", 0.2924, 0.4248, 0.9021], ["O", 0.6784, 0.3336, 0.9625], ["O", 0.6874, 0.342, 0.6456], ["O", 0.6069, 0.2062, 0.8389], ["O", 0.1309, 0.6683, 0.8139], ["Sn", 0.5509, 0.1989, 0.6739], ["O", 0.6822, 0.3148, 0.7489], ["O", 0.0356, 0.5014, 0.7565], ["O", 0.2181, 0.3896, 0.717]]}, "structure_after_r2scan": {"lattice_angstrom": [[9.228, 5.328, 0.0], [-9.228, 5.328, 0.0], [0.0, 0.0, 44.878]], "sites_fractional": [["Si", 0.0022, 0.4984, 0.6102], ["Si", 0.1642, 0.8307, 0.6108], ["Si", 0.9953, 0.0014, 0.6124], ["Si", 0.1698, 0.3325, 0.6116], ["Si", 0.3306, 0.6615, 0.6118], ["Si", 0.3397, 0.1684, 0.6116], ["Si", 0.5035, 0.4995, 0.6109], ["Si", 0.6632, 0.8308, 0.6098], ["Si", 0.5019, 0.0025, 0.6098], ["Si", 0.6704, 0.334, 0.6099], ["Si", 0.8321, 0.6673, 0.6098], ["Si", 0.8309, 0.1631, 0.6093], ["C", 0.1669, 0.6655, 0.5968], ["C", 0.332, 0.9982, 0.5971], ["C", 0.1678, 0.165, 0.5984], ["C", 0.3349, 0.4986, 0.5972], ["C", 0.4966, 0.8314, 0.5973], ["C", 0.5025, 0.3335, 0.5965], ["C", 0.6673, 0.6666, 0.5961], ["C", 0.8311, 0.9972, 0.5962], ["C", 0.6673, 0.1672, 0.5954], ["C", 0.8369, 0.5023, 0.597], ["C", 0.9989, 0.835, 0.5975], ["C", 0.0016, 0.3321, 0.5972], ["Si", 0.167, 0.6666, 0.5547], ["Si", 0.3327, 0.9996, 0.5548], ["Si", 0.167, 0.1663, 0.5554], ["Si", 0.3335, 0.4996, 0.555], ["Si", 0.4989, 0.8327, 0.5548], ["Si", 0.5, 0.3331, 0.5547], ["Si", 0.667, 0.6667, 0.5543], ["Si", 0.833, 0.9991, 0.5544], ["Si", 0.6664, 0.1666, 0.5541], ["Si", 0.8341, 0.5005, 0.5545], ["Si", 0.9997, 0.8341, 0.5549], ["Si", 0.0006, 0.3334, 0.5548], ["C", 0.1667, 0.5, 0.5406], ["C", 0.3333, 0.8333, 0.5406], ["C", 0.1667, 1.0, 0.5406], ["C", 0.3333, 0.3333, 0.5406], ["C", 0.5, 0.6667, 0.5406], ["C", 0.5, 0.1667, 0.5406], ["C", 0.6667, 0.5, 0.5406], ["C", 0.8333, 0.8333, 0.5406], ["C", 0.6667, 1.0, 0.5406], ["C", 0.8333, 0.3333, 0.5406], ["C", 0.0, 0.6667, 0.5406], ["C", 0.0, 0.1667, 0.5406], ["Si", 0.1667, 0.5, 0.4984], ["Si", 0.3333, 0.8333, 0.4984], ["Si", 0.1667, 1.0, 0.4984], ["Si", 0.3333, 0.3333, 0.4984], ["Si", 0.5, 0.6667, 0.4984], ["Si", 0.5, 0.1667, 0.4984], ["Si", 0.6667, 0.5, 0.4984], ["Si", 0.8333, 0.8333, 0.4984], ["Si", 0.6667, 1.0, 0.4984], ["Si", 0.8333, 0.3333, 0.4984], ["Si", 0.0, 0.6667, 0.4984], ["Si", 0.0, 0.1667, 0.4984], ["C", 0.1667, 0.6667, 0.4844], ["C", 0.3333, 0.0, 0.4844], ["C", 0.1667, 0.1667, 0.4844], ["C", 0.3333, 0.5, 0.4844], ["C", 0.5, 0.8333, 0.4844], ["C", 0.5, 0.3333, 0.4844], ["C", 0.6667, 0.6667, 0.4844], ["C", 0.8333, 0.0, 0.4844], ["C", 0.6667, 0.1667, 0.4844], ["C", 0.8333, 0.5, 0.4844], ["C", 0.0, 0.8333, 0.4844], ["C", 0.0, 0.3333, 0.4844], ["Si", 0.1667, 0.6667, 0.4423], ["Si", 0.3333, 0.0, 0.4423], ["Si", 0.1667, 0.1667, 0.4423], ["Si", 0.3333, 0.5, 0.4423], ["Si", 0.5, 0.8333, 0.4423], ["Si", 0.5, 0.3333, 0.4423], ["Si", 0.6667, 0.6667, 0.4423], ["Si", 0.8333, 0.0, 0.4423], ["Si", 0.6667, 0.1667, 0.4423], ["Si", 0.8333, 0.5, 0.4423], ["Si", 0.0, 0.8333, 0.4423], ["Si", 0.0, 0.3333, 0.4423], ["C", 1.0, 0.5, 0.4284], ["C", 0.1667, 0.8333, 0.4284], ["C", 0.0, 0.0, 0.4284], ["C", 0.1667, 0.3333, 0.4284], ["C", 0.3333, 0.6667, 0.4284], ["C", 0.3333, 0.1667, 0.4284], ["C", 0.5, 0.5, 0.4284], ["C", 0.6667, 0.8333, 0.4284], ["C", 0.5, 1.0, 0.4284], ["C", 0.6667, 0.3333, 0.4284], ["C", 0.8333, 0.6667, 0.4284], ["C", 0.8333, 0.1667, 0.4284], ["Si", 1.0, 0.5, 0.3862], ["Si", 0.1667, 0.8333, 0.3862], ["Si", 0.0, 0.0, 0.3862], ["Si", 0.1667, 0.3333, 0.3862], ["Si", 0.3333, 0.6667, 0.3862], ["Si", 0.3333, 0.1667, 0.3862], ["Si", 0.5, 0.5, 0.3862], ["Si", 0.6667, 0.8333, 0.3862], ["Si", 0.5, 1.0, 0.3862], ["Si", 0.6667, 0.3333, 0.3862], ["Si", 0.8333, 0.6667, 0.3862], ["Si", 0.8333, 0.1667, 0.3862], ["C", 0.1667, 0.6667, 0.3722], ["C", 0.3333, 0.0, 0.3722], ["C", 0.1667, 0.1667, 0.3722], ["C", 0.3333, 0.5, 0.3722], ["C", 0.5, 0.8333, 0.3722], ["C", 0.5, 0.3333, 0.3722], ["C", 0.6667, 0.6667, 0.3722], ["C", 0.8333, 0.0, 0.3722], ["C", 0.6667, 0.1667, 0.3722], ["C", 0.8333, 0.5, 0.3722], ["C", 0.0, 0.8333, 0.3722], ["C", 0.0, 0.3333, 0.3722], ["H", 0.1667, 0.6667, 0.3483], ["H", 0.3333, 0.0, 0.3483], ["H", 0.1667, 0.1667, 0.3483], ["H", 0.3333, 0.5, 0.3483], ["H", 0.5, 0.8333, 0.3483], ["H", 0.5, 0.3333, 0.3483], ["H", 0.6667, 0.6667, 0.3483], ["H", 0.8333, 0.0, 0.3483], ["H", 0.6667, 0.1667, 0.3483], ["H", 0.8333, 0.5, 0.3483], ["H", 0.0, 0.8333, 0.3483], ["H", 0.0, 0.3333, 0.3483], ["Si", 0.9999, 0.5006, 0.0016], ["Si", 0.1647, 0.8335, 0.0009], ["Si", 0.0003, 0.0022, 0.0001], ["Si", 0.1683, 0.338, 0.9988], ["Si", 0.3332, 0.6707, 0.0015], ["Si", 0.329, 0.1648, 0.9986], ["Si", 0.4992, 0.5, 0.0003], ["Si", 0.6669, 0.8349, 0.9983], ["Si", 0.4966, 0.9965, 0.999], ["Si", 0.6666, 0.3303, 0.0002], ["Si", 0.8294, 0.6626, 0.0001], ["Si", 0.8319, 0.1667, 0.0003], ["C", 0.1652, 0.6676, 0.0146], ["C", 0.3317, 1.0, 0.0136], ["C", 0.1665, 0.1699, 0.0136], ["C", 0.3343, 0.5025, 0.0139], ["C", 0.5005, 0.8342, 0.0142], ["C", 0.4991, 0.3321, 0.0127], ["C", 0.6654, 0.6663, 0.0134], ["C", 0.8333, 0.0011, 0.0136], ["C", 0.6642, 0.164, 0.0136], ["C", 0.8321, 0.4981, 0.0146], ["C", 0.9969, 0.8321, 0.0136], ["C", 0.9998, 0.3337, 0.0137], ["Si", 0.1664, 0.667, 0.0565], ["Si", 0.333, 0.0, 0.0558], ["Si", 0.1666, 0.1675, 0.0557], ["Si", 0.3338, 0.5004, 0.0561], ["Si", 0.5005, 0.8337, 0.0559], ["Si", 0.4997, 0.3328, 0.0556], ["Si", 0.6664, 0.6668, 0.0557], ["Si", 0.8332, 0.0002, 0.0557], ["Si", 0.6659, 0.1657, 0.0559], ["Si", 0.8329, 0.4995, 0.0564], ["Si", 0.9992, 0.833, 0.0559], ["Si", 0.0, 0.3329, 0.056], ["C", 0.1667, 0.5, 0.07], ["C", 0.3333, 0.8333, 0.07], ["C", 0.1667, 1.0, 0.07], ["C", 0.3333, 0.3333, 0.07], ["C", 0.5, 0.6667, 0.07], ["C", 0.5, 0.1667, 0.07], ["C", 0.6667, 0.5, 0.07], ["C", 0.8333, 0.8333, 0.07], ["C", 0.6667, 1.0, 0.07], ["C", 0.8333, 0.3333, 0.07], ["C", 0.0, 0.6667, 0.07], ["C", 0.0, 0.1667, 0.07], ["Si", 0.1667, 0.5, 0.1122], ["Si", 0.3333, 0.8333, 0.1122], ["Si", 0.1667, 1.0, 0.1122], ["Si", 0.3333, 0.3333, 0.1122], ["Si", 0.5, 0.6667, 0.1122], ["Si", 0.5, 0.1667, 0.1122], ["Si", 0.6667, 0.5, 0.1122], ["Si", 0.8333, 0.8333, 0.1122], ["Si", 0.6667, 1.0, 0.1122], ["Si", 0.8333, 0.3333, 0.1122], ["Si", 0.0, 0.6667, 0.1122], ["Si", 0.0, 0.1667, 0.1122], ["C", 0.1667, 0.6667, 0.1263], ["C", 0.3333, 0.0, 0.1263], ["C", 0.1667, 0.1667, 0.1263], ["C", 0.3333, 0.5, 0.1263], ["C", 0.5, 0.8333, 0.1263], ["C", 0.5, 0.3333, 0.1263], ["C", 0.6667, 0.6667, 0.1263], ["C", 0.8333, 0.0, 0.1263], ["C", 0.6667, 0.1667, 0.1263], ["C", 0.8333, 0.5, 0.1263], ["C", 0.0, 0.8333, 0.1263], ["C", 0.0, 0.3333, 0.1263], ["Si", 0.1667, 0.6667, 0.1683], ["Si", 0.3333, 0.0, 0.1683], ["Si", 0.1667, 0.1667, 0.1683], ["Si", 0.3333, 0.5, 0.1683], ["Si", 0.5, 0.8333, 0.1683], ["Si", 0.5, 0.3333, 0.1683], ["Si", 0.6667, 0.6667, 0.1683], ["Si", 0.8333, 0.0, 0.1683], ["Si", 0.6667, 0.1667, 0.1683], ["Si", 0.8333, 0.5, 0.1683], ["Si", 0.0, 0.8333, 0.1683], ["Si", 0.0, 0.3333, 0.1683], ["C", 1.0, 0.5, 0.1822], ["C", 0.1667, 0.8333, 0.1822], ["C", 0.0, 0.0, 0.1822], ["C", 0.1667, 0.3333, 0.1822], ["C", 0.3333, 0.6667, 0.1822], ["C", 0.3333, 0.1667, 0.1822], ["C", 0.5, 0.5, 0.1822], ["C", 0.6667, 0.8333, 0.1822], ["C", 0.5, 1.0, 0.1822], ["C", 0.6667, 0.3333, 0.1822], ["C", 0.8333, 0.6667, 0.1822], ["C", 0.8333, 0.1667, 0.1822], ["Si", 1.0, 0.5, 0.2244], ["Si", 0.1667, 0.8333, 0.2244], ["Si", 0.0, 0.0, 0.2244], ["Si", 0.1667, 0.3333, 0.2244], ["Si", 0.3333, 0.6667, 0.2244], ["Si", 0.3333, 0.1667, 0.2244], ["Si", 0.5, 0.5, 0.2244], ["Si", 0.6667, 0.8333, 0.2244], ["Si", 0.5, 1.0, 0.2244], ["Si", 0.6667, 0.3333, 0.2244], ["Si", 0.8333, 0.6667, 0.2244], ["Si", 0.8333, 0.1667, 0.2244], ["C", 0.1667, 0.6667, 0.2385], ["C", 0.3333, 0.0, 0.2385], ["C", 0.1667, 0.1667, 0.2385], ["C", 0.3333, 0.5, 0.2385], ["C", 0.5, 0.8333, 0.2385], ["C", 0.5, 0.3333, 0.2385], ["C", 0.6667, 0.6667, 0.2385], ["C", 0.8333, 0.0, 0.2385], ["C", 0.6667, 0.1667, 0.2385], ["C", 0.8333, 0.5, 0.2385], ["C", 0.0, 0.8333, 0.2385], ["C", 0.0, 0.3333, 0.2385], ["H", 0.1667, 0.6667, 0.2623], ["H", 0.3333, 0.0, 0.2623], ["H", 0.1667, 0.1667, 0.2623], ["H", 0.3333, 0.5, 0.2623], ["H", 0.5, 0.8333, 0.2623], ["H", 0.5, 0.3333, 0.2623], ["H", 0.6667, 0.6667, 0.2623], ["H", 0.8333, 0.0, 0.2623], ["H", 0.6667, 0.1667, 0.2623], ["H", 0.8333, 0.5, 0.2623], ["H", 0.0, 0.8333, 0.2623], ["H", 0.0, 0.3333, 0.2623], ["O", 0.8861, 0.3189, 0.8098], ["O", 0.9901, 0.0459, 0.7109], ["Sn", 0.1712, 0.4685, 0.6775], ["O", 0.9828, 0.8319, 0.9175], ["Sn", 0.0994, 0.4473, 0.8036], ["O", 0.7466, 0.8854, 0.8798], ["O", 0.493, 0.9909, 0.963], ["O", 0.139, 0.4546, 0.8509], ["O", 0.3184, 0.6479, 0.6486], ["O", 0.0964, 0.8212, 0.8538], ["O", 0.1449, 0.6603, 0.9096], ["Sn", 0.7196, 0.5038, 0.7476], ["O", 0.2736, 0.1748, 0.7338], ["O", 0.9993, 0.1415, 0.8434], ["Sn", 0.0003, 0.6745, 0.9371], ["O", 0.5097, 0.3036, 0.9044], ["O", 0.8271, 0.6667, 0.6482], ["Sn", 0.6372, 0.4525, 0.9348], ["O", 0.6495, 0.8188, 0.6463], ["Sn", 0.7558, 0.3908, 0.8286], ["O", 0.0068, 0.0067, 0.9637], ["O", 0.2091, 0.8302, 0.7596], ["La", 0.6004, 0.6242, 0.8082], ["O", 0.1728, 0.3314, 0.782], ["O", 0.465, 0.5916, 0.6983], ["O", 0.3607, 0.171, 0.648], ["Sn", 0.8604, 0.0817, 0.6808], ["O", 0.4941, 0.618, 0.8556], ["O", 0.894, 0.5063, 0.709], ["Sn", 0.3642, 0.8006, 0.8144], ["O", 0.8352, 0.808, 0.8216], ["La", 0.4302, 0.0503, 0.7526], ["Sn", 0.4083, 0.3782, 0.7156], ["La", 0.3935, 0.6398, 0.747], ["O", 0.3498, 0.621, 0.7967], ["O", 0.0029, 0.5069, 0.9641], ["O", 0.1602, 0.8298, 0.9636], ["Sn", 0.537, 0.809, 0.8731], ["O", 0.311, 0.2682, 0.8575], ["Sn", 0.1274, 0.2712, 0.8748], ["O", 0.4713, 0.8725, 0.7368], ["Sn", 0.4786, 0.4426, 0.8771], ["O", 0.3994, 0.0368, 0.699], ["O", 0.9433, 0.2573, 0.9047], ["Sn", 0.0687, 0.6671, 0.736], ["O", 0.325, 0.6749, 0.9647], ["O", 0.3541, 0.9772, 0.8068], ["O", 0.8337, 0.1739, 0.9632], ["La", 0.1773, 0.0254, 0.6826], ["O", 0.0127, 0.5035, 0.6481], ["O", 0.6669, 0.7791, 0.7641], ["O", 0.8888, 0.1667, 0.752], ["Sn", 0.3882, 0.8641, 0.9289], ["Sn", 0.8339, 0.8519, 0.7369], ["La", 0.0598, 0.8436, 0.8028], ["O", 0.4937, 0.4942, 0.9624], ["O", 0.9043, 0.5341, 0.8564], ["Sn", 0.8802, 0.3387, 0.9358], ["O", 0.2023, 0.639, 0.7029], ["O", 0.989, 0.9904, 0.7686], ["O", 0.7219, 0.8808, 0.699], ["Sn", 0.1174, 0.6389, 0.8633], ["O", 0.9833, 0.0068, 0.6493], ["O", 0.8191, 0.1541, 0.6448], ["Sn", 0.859, 0.3078, 0.7286], ["O", 0.8355, 0.4849, 0.9174], ["Sn", 0.091, 0.1911, 0.7479], ["O", 0.4356, 0.7118, 0.9141], ["Sn", 0.6504, 0.668, 0.6739], ["O", 0.6414, 0.4864, 0.8473], ["O", 0.5207, 0.5057, 0.6468], ["O", 0.9809, 0.2996, 0.694], ["O", 0.7266, 0.4933, 0.7932], ["La", 0.8267, 0.0458, 0.8122], ["O", 0.3361, 0.7846, 0.859], ["O", 0.0548, 0.7934, 0.7028], ["O", 0.1785, 0.363, 0.9626], ["La", 0.4064, 0.0885, 0.8655], ["O", 0.6738, 0.842, 0.9628], ["La", 0.8296, 0.9913, 0.9256], ["O", 0.5755, 0.8744, 0.8264], ["O", 0.3198, 0.161, 0.9625], ["O", 0.5424, 0.977, 0.8969], ["O", 0.8215, 0.6395, 0.9634], ["O", 0.5629, 0.3566, 0.6988], ["Sn", 0.1644, 0.0255, 0.9341], ["O", 0.7523, 0.6584, 0.7109], ["O", 0.7005, 0.1442, 0.6984], ["O", 0.1736, 0.3308, 0.6484], ["Sn", 0.9771, 0.6431, 0.6715], ["O", 0.9063, 0.699, 0.7561], ["O", 0.5161, 0.4746, 0.7531], ["Sn", 0.3417, 0.5274, 0.9393], ["O", 0.5099, 0.0154, 0.6462], ["O", 0.2961, 0.9742, 0.9126], ["La", 0.8463, 0.7311, 0.8707], ["O", 0.6318, 0.5931, 0.9071], ["O", 0.0891, 0.1121, 0.9053], ["La", 0.4635, 0.8497, 0.6852], ["O", 0.1458, 0.8184, 0.6476], ["O", 0.2975, 0.4188, 0.9021], ["O", 0.677, 0.3284, 0.9631], ["O", 0.6891, 0.3423, 0.6458], ["O", 0.6126, 0.196, 0.8402], ["O", 0.1343, 0.6521, 0.814], ["Sn", 0.5603, 0.1945, 0.6741], ["O", 0.6864, 0.3011, 0.7479], ["O", 0.0356, 0.4844, 0.7567], ["O", 0.2235, 0.3823, 0.7168]]}, "definitions": "The barrier for holes is the channel's valence edge less the insulator's, and that for electrons is the insulator's conduction edge less the channel's. By our own rule, the glass's valence edge passes over one filled level for every 20 anions, which in oxides usually puts it 0.2 to 0.7 eV under the highest, and with nitrogen can put it further. Its conduction edge passes over up to as many empty levels that are spread over fewer than ten atoms.", "run_times": ["r²SCAN and HSE06 on the channel's crystal (8 atoms): 8 s on 16 vCPUs (Intel Xeon).", "melt, quench and vibrations of the glass with PET-MAD, 6 runs (114 atoms): 973 to 2,774 s each on 4 vCPUs (AMD EPYC, Intel Xeon).", "r²SCAN relaxation of the glass in the DFT code, 6 runs (114 atoms): 178 to 932 s each on 16 vCPUs (AMD EPYC, Intel Xeon).", "levels of the glass in the DFT code, once with HSE06 and twice with dielectric-dependent PBE0, 6 runs (114 atoms): 423 to 770 s each on 16 vCPUs (AMD EPYC, Intel Xeon).", "melt and quench of the insulator on the channel with PET-MAD, 10 runs (277 atoms): 722 to 1,480 s each on 16 vCPUs (AMD EPYC, Intel Xeon).", "r²SCAN relaxation of the stack in the DFT code, 10 runs (373 atoms): 192 to 1,223 s each on 16 vCPUs (AMD EPYC, Intel Xeon)."]}